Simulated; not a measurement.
{"formula": "CdAsCl", "space_group": "P2_1/m", "property": "band gap", "method": {"name": "HSE06, without phonons or spin–orbit coupling, but for the values that name the coupling", "program": "dft", "known_error": "In our tests on 27 semiconductors to which it gave under 1 eV, HSE06 missed the measured gap by 0.2 eV on average."}, "notes": ["HSE06's band edges were sought on its k-mesh, at points where the ground state's bands lie at or near their edges, and where its own levels pointed to a narrower gap. So a place that symmetry doesn't fix is usually taken from those bands, and is only rough.", "Coordinates of k are in the reciprocal axes of the conventional cell."], "caution": "The crystal's structure or ground state is in some doubt; see the notes after the results.", "values": {"band_gap_eV": 0.73, "gap_type": "indirect", "valence_top_at": "Γ", "conduction_bottom_at": "near k = (0.07, 0, −0.51)", "least_direct_gap_eV": 1.09, "least_direct_gap_at": "zone-boundary point k = (0, 0, 0.5)", "band_gap_with_spin_orbit_eV": 0.72}, "structure": {"cell": {"a": 4.562, "b": 3.813, "c": 8.524, "beta": 95.67}, "sites": [["Cd", "2e", -0.0489, 0.25, 0.2627], ["As", "2e", 0.4538, 0.25, 0.0884], ["Cl", "2e", 0.7596, 0.25, 0.5961]], "relaxed_in": "r²SCAN+rVV10", "starting_structure": "a calculated one from the Alexandria database"}, "ground_state": {"method": "r²SCAN+rVV10", "program": "dft", "energy_above_hull_meV_per_atom": 77, "band_gap_eV": 0.33, "magnetic_order": "none"}, "notes_on_the_results": {"notes": ["The gap with spin–orbit coupling is HSE06's, less the 0.01 eV that the coupling takes from the gap in r²SCAN on this structure.", "The remaining notes are on the crystal's structure and ground state.", "The crystal's relaxation moved far from the starting structure."]}, "run_times": {"this_property": ["HSE06 single point with band energies (6 atoms, 108 k-points, bands at 3 k-points): 14 s on 16 vCPUs (Intel Xeon).", "r²SCAN single point, 2 runs (6 atoms): 10 s (60 k-points) and 19 s (256 k-points) on 4 vCPUs (Intel Xeon).", "r²SCAN single point with band energies (6 atoms, 144 k-points, bands at 257 k-points): 14 s on 16 vCPUs (Intel Xeon).", "r²SCAN single point with band energies, 2 runs (6 atoms, 144 k-points): 13 s (bands at 20 k-points) and 15 s (bands at 32 k-points) on 4 vCPUs (Intel Xeon).", "r²SCAN+SOC single point with band energies (6 atoms, 108 k-points, with a search for the band edges over many further k-points): 10 s on 16 vCPUs (Intel Xeon).", "Together these used 14 vCPU-minutes.", "Of these, the runs added for a study of the band edges with spin–orbit coupling (methods run: r²SCAN, r²SCAN+SOC) used 10 vCPU-minutes.", "A calculation may also rest on runs that weren't added for it."]}}